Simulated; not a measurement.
{"formula": "La2CuSb4", "space_group": "P-4m2", "property": "optical response and colour of a metal", "method": {"name": "r²SCAN+rVV10", "program": "dft", "known_error": "In our tests on 21 metals, its reflectance near 633 nm missed the measured one by 4 percentage points in the median, but by 19 to 28 in copper, TiN and AuAl₂, and in an earlier test by 38 in VN."}, "notes": ["The spectrum is that of independent particles, without local fields or spin–orbit coupling. The free electrons' damping isn't calculated, but taken as 0.1 eV. The transitions between bands are smeared by 0.1 eV, and their lifetimes, which would smooth peaks and dips, are left out.", "A reflectance is a flat surface's at normal incidence, and the colour is that of its mirror reflection in daylight. They and ε are means over polarisations. The film is free-standing and has that mean ε, and the sunlight is AM1.5G. The sphere is far smaller than the wavelength, and a value for a range is a mean over photon energy. The dip is the lowest clear local minimum from 390 to 750 nm, and its place is only rough.", "r²SCAN+rVV10 misplaces the f levels of La, so the transitions from or to them are unreliable.", "The lowest plasmon is taken as the first energy at which ε₁ rises through zero with an ε₂ under 2, or under 5 if that zero is sharp. The strongest peak of energy loss can lie far higher. Over 8 eV ε₁ often grazes zero, so the plasmon can be many eV wide, and another zero could have counted. Its energy hasn't been tested against measurement."], "values": {"unscreened_plasma_energy_of_free_electrons_eV": 4.45, "least_unscreened_plasma_energy_over_polarisations_eV": 1.36, "polarisation_of_plasmon_and_onset": "across c", "lowest_plasmon_eV": 14.69, "interband_onset_eV": null, "reflectance_percent": {"450 nm": 39, "550 nm": 40, "633 nm": 41, "650 nm": 42}, "permittivity_at_633_nm": {"ε1": 3.7, "ε2": 9.2}, "dip_in_reflectance": {"wavelength_nm": 440, "reflectance_percent": 39}, "interband_ε2": {"0.5 eV": 32, "0.75 eV": 21, "1 eV": 22, "1.25 eV": 12, "1.5 eV": 8.1, "2 eV": 9.3, "3 eV": 12, "5 eV": 8.4}, "colour_CIELAB": {"L*": 69, "a*": 1, "b*": 1, "C*": 1}, "sunlight_absorbed_by_an_opaque_piece_percent": 46, "daylight_through_a_10_nm_film_percent": 38, "width_of_hyperbolic_range_eV": 0.36, "absorption_of_a_small_sphere_in_water_um2_per_um3": {"400 to 700 nm": 17, "700 to 1350 nm": 7.2}, "mean_interband_ε2_from_800_to_2500_nm": 17}, "structure": {"cell": {"a": 4.412, "c": 9.921}, "sites": [["La", "2g", 0, 0.5, 0.2364], ["Cu", "1a", 0, 0, 0], ["Sb", "1c", 0.5, 0.5, 0.5], ["Sb", "1d", 0, 0, 0.5], ["Sb", "2g", 0, 0.5, 0.8686]], "relaxed_in": "r²SCAN+rVV10", "starting_structure": "a calculated one from the Alexandria database"}, "ground_state": {"method": "r²SCAN+rVV10", "program": "dft", "energy_above_hull_meV_per_atom": 6, "magnetic_order": "none"}, "notes_on_the_results": {"notes": ["The free electrons' plasma energy is 4.45 eV (5.4 across c and 1.4 along c). The plasmon is given for light polarised across c, where the crystal conducts best. That polarisation's ε₁ first rises through zero at 2.03 eV, but with an ε₂ of 8.6 that is too damped to count as a plasmon. The lowest zero that is sharp, or has little loss, is the plasmon at 14.69 eV.", "Up to 8 eV, the mean ε₂ of the transitions between bands has a local peak of 15 at 3.4 eV. For light polarised across c, the ε₂ of the transitions between bands is already over 1 at 0.3 eV, the lowest energy that is looked at, so no onset is given. A clear window, in which it stays under 1 just above the plasmon, is looked for only where the plasmon lies under 5 eV.", "At 633 nm, by axis, ε is −0.96 + 8.1i across c and 13 + 11i along c.", "The absorption of a small sphere of it in water has no strong, clear peak between 0.5 and 5 eV, but rises to 64 μm² per μm³ by 5 eV. The sphere's plasmon needs ε₁ near −3.5 and a small ε₂.", "From 0.48 eV to 0.84 eV the crystal is hyperbolic: ε₁ is negative for one polarisation and positive for another, and in both larger in size than ε₂. The loss matters least at 0.64 eV, where ε is −81 + 34i across c and 20 + 11i along c. Its lower end is set by the positive ε₁, and just beyond it ε is 13 + 13i along c. Its upper end is set by the positive ε₁, and just beyond it ε is 20 + 21i along c."]}, "run_times": {"this_property": ["r²SCAN+rVV10 single point with independent-particle optics (7 atoms, 294 k-points, 78 empty bands, k·p interpolation between the k-points): 55 min on 4 vCPUs (AMD EPYC)."]}}